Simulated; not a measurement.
{"formula": "Cd2ZnSe2S", "space_group": "Cmc2_1", "property": "vacancy", "of": {"defect": "Zn vacancy", "charge": 0}, "method": {"name": "r²SCAN+rVV10 supercell, relaxed in a fixed cell", "program": "dft", "known_error": "In 25 pure metals the vacancy's energy was 0.3 eV from the measured one on average and up to 1.1 eV off, and five vacancies other than O's in compounds with a gap were 0.2 to 1.1 eV too low; no alloy or metallic compound was checked, and of magnetic compounds only two oxides, whose O vacancies were 0.3 and 0.9 eV too high."}, "notes": ["It is in a supercell of 72 atoms that repeats every 12.5 Å.", "In the compound the chemical potential of Zn is at most its element's, and wherever it is lower, the vacancy costs less by as much.", "Only the neutral defect was calculated, though in a crystal with a gap a charged one may cost less.", "The remaining notes are on the crystal's structure and ground state.", "The gap in r²SCAN+rVV10 is typically 20 to 30% too narrow, by our tests."], "caution": "Some of these results are doubtful; see the notes after them.", "structure": {"cell": {"a": 12.505, "b": 7.166, "c": 6.708}, "sites": [["Cd", "8b", 0.1588, 0.1754, 0], ["Zn", "4a", 0, 0.3515, 0.4833], ["Se", "8b", 0.1557, 0.1793, 0.6059], ["S", "4a", 0, 0.3563, 0.1348]], "relaxed_in": "r²SCAN+rVV10", "starting_structure": "a calculated one from the Alexandria database"}, "values": {"formation_energy_with_its_atom_put_in_its_element_eV": 4.0, "element_as": "hcp Zn (space group P6_3/mmc)", "change_of_net_moment_muB": 0.0}, "ground_state": {"method": "r²SCAN+rVV10", "program": "dft", "energy_above_hull_meV_per_atom": 22, "magnetic_order": "none"}, "notes_on_the_results": {"notes": ["With no atom moved, it would take 4.34 eV in a run without spin, and perhaps far less with spin.", "Relaxing moves the nearest atoms: 2 S by 0.05 Å inwards on average; 2 Se by 0.50 Å inwards. The distances that shorten by 0.4 Å or more, to under 3.6 Å, are 1 Se–Se from 3.89 to 2.41 Å and 1 Cd–Cd from 3.97 to 3.52 Å.", "The crystal's gap in r²SCAN+rVV10 is 1.47 eV, and the vacancy leaves no level deep in it, and no free electrons or holes.", "A learned potential (PET-OMat) gave DFT its first guess, and found no other low minimum by pushing the atoms around this vacancy. Four further starting structures for DFT had a new bond between two of the vacancy's anions. One of those gave the lowest form. Also relaxed: the same site from its first guess, 0.09 eV higher (its largest move is Se's 0.19 Å); the same site from a starting structure with bonded anions, 0.10 eV higher (its largest move is Se's 1.09 Å and its shortest new contact is S–Se at 2.28 Å); the same site from a starting structure with bonded anions, 0.42 eV higher (its largest move is Se's 0.90 Å and its shortest new contact is S–Se at 2.28 Å); the same site from a starting structure with bonded anions, 0.49 eV higher."]}, "run_times": {"this_property": ["The learned potential PET-OMat, relaxations of a supercell with a vacancy (71 atoms, 1 defect position): 47 s on 16 vCPUs (AMD EPYC).", "r²SCAN+rVV10 relaxation in a fixed cell (71 atoms, 4 k-points, 5 steps): 45 s on 16 vCPUs (Intel Xeon).", "r²SCAN+rVV10 relaxation in a fixed cell, 3 runs (4 k-points): from 2.0 min (72 atoms, 5 steps) to 4.4 min (71 atoms, 6 steps) on 4 vCPUs (Intel Xeon), summing to 8.9 min.", "r²SCAN+rVV10 relaxation in a fixed cell, 2 runs (71 atoms, 4 k-points, 9 steps): 6 s each on one H100 GPU.", "r²SCAN+rVV10 single point, 6 runs (71 atoms): from 32 s (4 k-points, spin-polarised) to 95 s (16 k-points) on 16 vCPUs, summing to 6.9 min.", "r²SCAN+rVV10 single point, 9 runs: from 12 s (12 atoms, 24 k-points) to 5.1 min (71 atoms, 4 k-points, spin-polarised) on 4 vCPUs, summing to 23 min.", "r²SCAN+rVV10 single point (71 atoms, 4 k-points, spin-polarised): 4 s on one H100 GPU.", "Together these used 4.4 vCPU-hours and 17 s of an H100.", "Its runs, timed or not, include those on the perfect crystal, but not any shared ones behind its element's energy."]}}